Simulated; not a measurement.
{"formula": "Ag3Zn4", "space_group": "P6_3/m", "property": "Bader charges", "method": {"name": "r²SCAN, with Bader's analysis of the density", "program": "our DFT code", "known_error": "In our tests on over 100 crystals, our DFT code's and VASP's mean charges of an element differed by 0.01 e in the median, and by about 0.3 e at most, in perchlorates, where our DFT code's match a calculation with all the electrons."}, "notes": ["Sites are numbered by element in the order of the structure's list, and are given only where an element's atoms differ by 0.05 e or more.", "A Bader charge is not an oxidation state: in a salt it's usually smaller, and in an alloy it also counts how the atoms share the space.", "Our own script averages the atoms' charges, and gives any maximum of the density on a bond between two like atoms of a non-metal or metalloid to those atoms.", "Electrons between the atoms, as in an electride, count as an atom's unless the density has a maximum there."], "values": {"mean_charges_e": {"Ag": -0.25, "Zn": 0.19}, "charges_of_unlike_sites_e": {"Zn1": 0.27, "Zn2": 0.16}, "mean_basin_volumes_Å3": {"Ag": 17.6, "Zn": 13.7}}, "structure": {"cell": {"a": 7.436, "c": 4.491}, "sites": [["Ag", "6h", 0.461, 0.093, 0.25], ["Zn", "2c", "1/3", "2/3", 0.25], ["Zn", "6h", 0.0456, 0.8129, 0.25]], "relaxed_in": "r²SCAN", "starting_structure": "a calculated one from the Open Quantum Materials Database"}, "ground_state": {"method": "r²SCAN", "program": "our DFT code", "energy_above_hull_meV_per_atom": 18, "magnetic_order": "none"}, "run_times": {"this_property": ["Our DFT code, r²SCAN single point with Bader charges (14 atoms, 539 k-points): 13 s on 16 vCPUs (AMD EPYC)."]}}